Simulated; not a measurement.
{"formula": "Ba2ScAlTe5", "space_group": "Cmc2_1", "property": "phonon spectrum", "method": {"name": "harmonic phonons by finite displacements in r²SCAN+rVV10", "program": "The DFT code for the forces and phonopy 4.13 for the interpolation, with our own scripts for the force constants and sums", "known_error": "In our tests of r²SCAN on insulators without moments, the highest optical frequency at Γ, without any longitudinal shift, was typically 1.3% from the measured one (91 crystals) and the entropy at 298 K 1.2% (62), with nine in ten within about 6 and 4%, but one soft polar mode was 30% too low."}, "notes": ["The force constants are from frozen waves at 6 distinct wavevectors, on a superlattice that is at least 8 Å across.", "The LO–TO splitting is from Born charges and ε∞ found by perturbation theory with r²SCAN.", "The optical frequencies at Γ are without the shift of the longitudinal modes.", "On a superlattice under 10 Å across the displacements may be off by 5% or more, since it has few of the long waves on which they rest.", "The sums over the modes are given whether or not the crystal survives to each temperature, and leave out anharmonicity and thermal expansion.", "An instability between the calculated wavevectors could be missed, as could a weak one to a uniform strain.", "The Debye temperature is that of a Debye spectrum with the same mean frequency, and can lie far from the usual one, which rests on the sound waves.", "The dispersion's lines are in the reciprocal axes of the conventional cell, and run from Γ up to the wave that doubles the primitive cell. A point with * is interpolated, which is least sure for the lowest branches, and can make a real mode imaginary. At ζ = 0 the longitudinal modes have their shift for that direction. On a superlattice under 10 Å across, a low mode with * can be off by half or more, as one was in our test of HfVGe.", "Wavevectors q are in the reciprocal axes of the conventional cell. After ≡ comes the shortest equivalent one.", "The values leave out spin–orbit coupling.", "The remaining notes are on the crystal's structure and ground state.", "The gap in r²SCAN+rVV10 is typically 20 to 30% too narrow, by our tests.", "With spin–orbit coupling a gap in r²SCAN+rVV10 is usually too narrow, so it needn't be nearer the real one than the gap without."], "structure": {"cell": {"a": 4.408, "b": 19.972, "c": 14.038}, "sites": [["Ba", "4a", 0, 0.1219, 0], ["Ba", "4a", 0, 0.1288, 0.3675], ["Sc", "4a", 0, 0.2065, 0.6626], ["Al", "4a", 0, 0.4367, 0.2573], ["Te", "4a", 0, 0.0496, 0.6493], ["Te", "4a", 0, 0.2952, 0.0271], ["Te", "4a", 0, 0.3093, 0.3109], ["Te", "4a", 0, 0.3479, 0.6819], ["Te", "4a", 0, 0.5004, 0.4161]], "relaxed_in": "r²SCAN+rVV10", "starting_structure": "a calculated one from the Alexandria database"}, "values": {"has_imaginary_modes": false, "highest_frequency_cm-1": 358, "optical_frequencies_at_gamma_cm-1": [24, 36, 37, 45, 47, 50, 51, 56, 56, 60, 62, 63, 64, 70, 71, 74, 75, 79, 83, 84, 86, 89, 91, 94, 94, 95, 100, 101, 104, 108, 110, 116, 117, 120, 123, 124, 130, 136, 136, 155, 156, 198, 200, 203, 211, 248, 250, 284, 284, 350, 357], "highest_longitudinal_frequency_at_gamma_cm-1": 358, "frequencies_at_zone_boundary_cm-1": {"q = (1, 0, 0) ≡ (0, 1, 0)": [16, 29, 31, 32, 32, 33, 41, 47, 48, 49, 52, 60, 61, 62, 65, 68, 71, 71, 72, 74, 76, 79, 86, 87, 87, 88, 91, 92, 94, 101, 103, 106, 110, 111, 114, 119, 121, 122, 125, 129, 138, 139, 155, 156, 204, 207, 208, 217, 248, 250, 289, 292, 350, 358], "q = (0, 0, 1/2)": [18, 18, 28, 28, 33, 33, 43, 43, 49, 49, 52, 52, 63, 63, 66, 66, 70, 70, 74, 74, 81, 81, 86, 86, 91, 91, 96, 96, 97, 97, 101, 101, 109, 109, 118, 118, 123, 123, 132, 132, 135, 135, 155, 155, 199, 199, 212, 212, 249, 249, 284, 284, 357, 357], "q = (1, 0, 1/2) ≡ (0, 1, 1/2)": [22, 22, 35, 35, 39, 39, 42, 42, 49, 49, 53, 53, 62, 62, 66, 66, 68, 68, 71, 71, 78, 78, 88, 88, 88, 88, 95, 95, 95, 95, 101, 101, 110, 110, 118, 118, 123, 123, 129, 129, 138, 138, 155, 155, 205, 205, 213, 213, 249, 249, 289, 289, 355, 355], "q = (1/2, 1/2, 0)": [41, 44, 47, 51, 55, 59, 61, 63, 63, 63, 67, 67, 71, 74, 75, 76, 80, 81, 81, 84, 86, 87, 88, 92, 92, 93, 95, 97, 103, 105, 109, 112, 115, 116, 117, 118, 119, 121, 129, 129, 138, 140, 156, 156, 193, 193, 196, 197, 271, 272, 286, 294, 325, 325], "q = (1/2, 1/2, 1/2)": [43, 43, 47, 47, 58, 58, 61, 61, 65, 65, 68, 68, 70, 70, 74, 74, 80, 80, 82, 82, 86, 86, 90, 90, 95, 95, 99, 99, 101, 101, 112, 112, 115, 115, 117, 117, 119, 119, 129, 129, 139, 139, 156, 156, 193, 193, 196, 196, 272, 272, 290, 290, 325, 325]}, "dispersion_cm-1": {"(ζ, 0, 0)": {"ζ = 0": [0, 0, 0, 24, 36, 37, 45, 47, 50, 51, 56, 57, 60, 62, 63, 64, 70, 71, 74, 75, 79, 83, 84, 86, 89, 91, 94, 94, 95, 100, 101, 104, 108, 114, 116, 117, 120, 123, 124, 130, 136, 136, 156, 190, 198, 200, 203, 211, 248, 269, 284, 285, 350, 357], "ζ = 1/2*": [42, 44, 47, 50, 56, 56, 63, 63, 64, 64, 65, 67, 72, 72, 75, 75, 79, 82, 82, 84, 85, 86, 89, 91, 93, 93, 95, 97, 102, 105, 108, 114, 114, 115, 118, 118, 119, 121, 129, 129, 138, 140, 157, 157, 193, 193, 195, 197, 271, 272, 286, 294, 325, 325], "ζ = 1": [16, 29, 31, 32, 32, 33, 41, 47, 48, 49, 52, 60, 61, 62, 65, 68, 71, 71, 72, 74, 76, 79, 86, 87, 87, 88, 91, 92, 94, 101, 103, 106, 110, 111, 114, 119, 121, 122, 125, 129, 138, 139, 155, 156, 204, 207, 208, 217, 248, 250, 289, 292, 350, 358]}, "(0, ζ, 0)": {"ζ = 0": [0, 0, 0, 24, 36, 37, 45, 49, 50, 51, 56, 56, 60, 62, 64, 65, 70, 71, 74, 75, 79, 83, 84, 86, 89, 91, 94, 94, 95, 101, 101, 104, 108, 110, 116, 120, 120, 124, 128, 130, 136, 139, 155, 156, 200, 203, 209, 218, 248, 251, 284, 294, 350, 358], "ζ = 1/2*": [12, 17, 22, 27, 37, 38, 43, 44, 50, 51, 52, 59, 62, 64, 65, 66, 69, 70, 72, 74, 77, 82, 85, 88, 88, 90, 91, 93, 95, 101, 102, 107, 107, 111, 115, 120, 121, 123, 127, 129, 137, 138, 155, 156, 203, 204, 208, 218, 248, 250, 286, 293, 350, 358], "ζ = 1": [16, 29, 31, 32, 32, 33, 41, 47, 48, 49, 52, 60, 61, 62, 65, 68, 71, 71, 72, 74, 76, 79, 86, 87, 87, 88, 91, 92, 94, 101, 103, 106, 110, 111, 114, 119, 121, 122, 125, 129, 138, 139, 155, 156, 204, 207, 208, 217, 248, 250, 289, 292, 350, 358]}, "(0, 0, ζ)": {"ζ = 0": [0, 0, 0, 26, 36, 37, 45, 47, 51, 53, 56, 56, 60, 63, 64, 64, 70, 71, 74, 75, 79, 84, 84, 86, 89, 91, 94, 95, 95, 100, 101, 104, 108, 110, 117, 117, 123, 124, 130, 133, 136, 136, 155, 156, 198, 200, 211, 213, 248, 251, 284, 285, 357, 357], "ζ = 1/4*": [9, 14, 17, 25, 37, 40, 40, 44, 50, 53, 53, 55, 62, 62, 64, 65, 70, 73, 74, 74, 79, 83, 85, 87, 90, 91, 94, 96, 96, 100, 100, 104, 108, 110, 117, 118, 123, 123, 130, 133, 135, 136, 155, 155, 198, 200, 211, 213, 249, 250, 284, 284, 357, 357], "ζ = 1/2": [18, 18, 28, 28, 33, 33, 43, 43, 49, 49, 52, 52, 63, 63, 66, 66, 70, 70, 74, 74, 81, 81, 86, 86, 91, 91, 96, 96, 97, 97, 101, 101, 109, 109, 118, 118, 123, 123, 132, 132, 135, 135, 155, 155, 199, 199, 212, 212, 249, 249, 284, 284, 357, 357]}}, "density_of_states": {"bin_width_cm-1": 20, "percent_of_modes": [0, 4, 14, 17, 17, 16, 10, 1, 2, 6, 2, 0, 1, 3, 3, 0, 2, 2]}, "mean_frequency_cm-1": 119, "mean_frequency_by_element_cm-1": {"Ba": 82, "Sc": 173, "Al": 268, "Te": 94}, "debye_temperature_of_the_mean_frequency_K": 229, "widest_gap_cm-1": 31, "branch_groups": [{"branches": 42, "range_cm-1": [0, 140], "kinetic_energy_percent": {"Te": 68, "Ba": 28}}, {"branches": 6, "range_cm-1": [155, 218], "kinetic_energy_percent": {"Sc": 80, "Te": 16}}, {"branches": 4, "range_cm-1": [248, 294], "kinetic_energy_percent": {"Al": 83, "Te": 11}}, {"branches": 2, "range_cm-1": [325, 358], "kinetic_energy_percent": {"Al": 89, "Te": 11}}], "zero_point_energy_meV_per_atom": 22.2, "vibrational_free_energy_meV_per_atom": {"50 K": 21, "100 K": 13, "200 K": -15, "298 K": -55, "600 K": -221, "1000 K": -501}, "vibrational_entropy_J_per_K_mol_atoms": {"50 K": 8.1, "100 K": 19.3, "200 K": 34.2, "298 K": 43.6, "600 K": 60.7, "1000 K": 73.4}, "isochoric_heat_capacity_J_per_K_mol_atoms": {"50 K": 12.6, "100 K": 19.3, "200 K": 23.1, "298 K": 24.0, "600 K": 24.7, "1000 K": 24.9}, "isochoric_specific_heat_at_298_K_J_per_g_K": 0.22, "mean_on_site_force_constant_N_per_m": {"Ba": 62, "Sc": 86, "Al": 124, "Te": 82}, "rms_displacement_along_one_axis_at_298_K_Å": {"Ba": 0.122, "Sc": 0.114, "Al": 0.119, "Te": 0.115}, "rms_displacement_along_one_axis_at_0_K_Å": {"Ba": 0.043, "Sc": 0.051, "Al": 0.056, "Te": 0.042}, "rms_displacement_by_axis_at_298_K_Å": {"Ba": {"a": 0.102, "b": 0.131, "c": 0.13}, "Sc": {"a": 0.106, "b": 0.119, "c": 0.116}, "Al": {"a": 0.11, "b": 0.12, "c": 0.127}, "Te": {"a": 0.107, "b": 0.118, "c": 0.12}}}, "ground_state": {"method": "r²SCAN+rVV10", "program": "dft", "energy_above_hull_meV_per_atom": 7, "magnetic_order": "none"}, "notes_on_the_results": {"notes": ["The zone's boundary is listed only where a wave doubles the cell. The softest mode there has 51% of its kinetic energy on Te and 43% on Ba, and moves the atoms mostly along c. Ba moves furthest."]}, "run_times": {"this_property": ["r²SCAN+rVV10 single point, 145 runs: from 17 s (18 atoms, 64 k-points) to 2.1 min (36 atoms, 32 k-points) on 16 vCPUs, summing to 3.0 h.", "r²SCAN DFPT permittivity and Born charges with their ground state (18 atoms, 81 k-points, further k-points of its own for the field's response): 3.1 min on 16 vCPUs (Intel Xeon).", "phonopy, phonon spectrum and thermal properties from given force constants (18 atoms): 3 s on 4 vCPUs (AMD EPYC).", "phonopy, phonon density of states from given force constants (18 atoms): 2 s on 4 vCPUs (AMD EPYC).", "phonopy, phonon dispersion from given force constants (18 atoms): 1 s on 4 vCPUs (AMD EPYC).", "Together these used 48 vCPU-hours."]}}